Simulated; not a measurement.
{"formula": "CuMg14NiO16", "space_group": "Pmmm", "property": "refractive index and optical absorption", "method": {"name": "r²SCAN+U by independent particles, moved to HSE06's gap, without excitons, local fields, phonons or spin–orbit coupling", "program": "dft", "known_error": "We have no test on magnets, and in our tests on 54 other crystals with direct gaps over 1.2 eV, it missed the refractive index measured below the gap by 3% on average."}, "notes": ["HSE06 can hold up moments and open a false gap in a compound that is really a metal, as many with one d electron or a mixed valence are.", "The onsets share the error of HSE06's gap. In our tests on 44 magnetic insulators of 3d metals, HSE06 missed the measured gap, mostly an edge of absorption, by 0.7 eV on average, and was usually too wide.", "The remaining notes are on the crystal's structure and ground state.", "r²SCAN binds monovalent Cu in oxides too weakly against divalent Cu and the metal, by about 0.1 eV for each Cu atom in our test against measurement. So it makes Cu₂O unstable against CuO and Cu, though the real one is stable.", "r²SCAN+U can choose the wrong magnetic order, or give one to a crystal that really has none."], "caution": "Some of these results are doubtful; see the notes after them.", "structure": {"cell": {"a": 4.192, "b": 8.36, "c": 8.48}, "sites": [["Cu", "1a", 0, 0, 0], ["Mg", "1e", 0, 0.5, 0], ["Mg", "1g", 0, 0.5, 0.5], ["Mg", "2o", 0.5, 0.2477, 0], ["Mg", "2p", 0.5, 0.2486, 0.5], ["Mg", "2s", 0.5, 0, 0.2525], ["Mg", "2t", 0.5, 0.5, 0.2501], ["Mg", "4u", 0, 0.2471, 0.2519], ["Ni", "1c", 0, 0, 0.5], ["O", "1b", 0.5, 0, 0], ["O", "1d", 0.5, 0, 0.5], ["O", "1f", 0.5, 0.5, 0], ["O", "1h", 0.5, 0.5, 0.5], ["O", "2m", 0, 0.2449, 0], ["O", "2n", 0, 0.2536, 0.5], ["O", "2q", 0, 0, 0.2591], ["O", "2r", 0, 0.5, 0.2476], ["O", "4v", 0.5, 0.2494, 0.2494]], "relaxed_in": "r²SCAN+U (U = 2.4 eV on Ni)", "starting_structure": "a calculated one from the Materials Project"}, "values": {"refractive_index_at_long_wavelengths": 1.79, "electronic_permittivity": 3.21, "refractive_index_at_589_nm": 1.88, "refractive_index_at_589_nm_by_polarisation": {"along a": 2.09, "along b": 1.74, "along c": 1.78}, "birefringence_at_long_wavelengths": 0.186, "birefringence_at_589_nm": 0.348, "abbe_number": null, "onset_of_direct_absorption_at_1_per_μm_eV": 2.72, "onset_above_band_gap_eV": 0.0, "onset_of_direct_absorption_at_10_per_μm_eV": 2.78, "direct_absorption_at_589_nm_per_μm": 0, "efficiency_of_an_ideal_solar_cell_0.5_μm_thick_by_direct_absorption_percent": 7.8}, "ground_state": {"method": "r²SCAN+U", "program": "dft", "energy_above_hull_meV_per_atom": 16, "magnetic_order": "antiferromagnetic"}, "notes_on_the_results": {"notes": ["Every transition is moved up by 2.16 eV, which makes the least direct gap 2.72 eV, as in HSE06. That is also its band gap. The calculated cell, of 64 atoms, is nearly 32 copies of a smaller one, whose bands it folds together, so the least direct gap here may be an indirect gap of that smaller cell.", "The transition across r²SCAN+U's least direct gap is weak: its Kane energy 2|p|²/m is 0.14 eV, as a mean over polarisations (0.42 along a, 0.00 along b and 0.00 along c). No transition at that point up to 3.0 eV higher has a mean Kane energy of 1 eV. But absorption is strong just above that gap, so the transition across the least direct gap doesn't describe the edge.", "Some polarisation reaches 1 per μm at 2.72 eV, and at 4.28 eV all of them do, a spread of 1.55 eV. By axis, it is first reached at 2.72 eV along a, 4.28 eV along b and 2.83 eV along c. In between, the strongest absorption falls back to 0.23 per μm, at 3.65 eV.", "Up to 10 eV, the mean ε₂, smoothed by 0.1 eV, has peaks of 2.6 at 2.9 eV, 1.2 at 3.9 eV, 1.2 at 5.8 eV and 0.56 at 6.9 eV.", "The mean index rises by 0.1665 from 656 to 486 nm, for an Abbe number of 5.3, which doesn't count, since the crystal absorbs at or near those wavelengths.", "Sunlight (AM1.5G) offers 3.8 mA/cm² above the band gap of 2.72 eV, of which a film 500 nm thick on a mirror, with no reflection at its front, absorbs 3.5. With only the radiative loss of a perfect absorber with that gap, a film's efficiency would be 7.8%. That is as uncertain as the absorption near the edge.", "The shift exceeds the gap that it corrects, so the strength of the absorption near the edge is uncertain. Where that absorption is strong, the index is uncertain too, even at long wavelengths. In a magnet one shift for all transitions is crude, and those within an ion's own shell, which colour many such crystals, are missing.", "The remaining notes are on the crystal's structure and ground state.", "The crystal has moments on Cu, which has no U, and in our tests on such compounds the gap in r²SCAN+U was typically a third of HSE06's."]}, "run_times": {"this_property": ["HSE06 single point with band energies (64 atoms, 8 k-points, bands at 7 k-points, spin-polarised): 50 s on 32 vCPUs (AMD EPYC).", "r²SCAN+U single point with independent-particle optics (64 atoms, 360 k-points, 180-point k-mesh for the optics, 431 bands, k·p interpolation between the k-points, spin-polarised): 7.5 min on 16 vCPUs (AMD EPYC).", "r²SCAN+U single point with independent-particle optics (64 atoms, 360 k-points, 1 k-point for the optics, 86 empty bands, spin-polarised): 25 min on 16 vCPUs (Intel Xeon).", "Together these used 9.2 vCPU-hours."]}}